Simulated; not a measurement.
{"formula": "Ag2ZnSnTe4", "space_group": "I-4", "property": "point defect", "of": {"defect": "Zn vacancy"}, "method": {"name": "r²SCAN+rVV10 supercell at one k-point, searched from several starting structures in PBEsol, corrected for its size, and set against HSE06's band edges", "program": "VASP 6.6.1, with our DFT code for the band edges and the permittivity, and pydefect 0.10.1 for the correction"}, "notes": ["Charges from +2 to −2 were calculated, in a supercell of 48 atoms whose images lie 11.8 Å apart. There, at one mean-value k-point, away from Γ, VASP relaxed eleven defect structures with PBEsol, and then, with r²SCAN+rVV10, the best at each charge that the defect held. A relaxation stops, often at its first step in the second functional, once it is predicted to gain under 4 meV more in the first or 8 meV in the second, and that gain is counted. One that runs out of steps may have up to 50 meV left. The size correction (after Kumagai and Oba) uses a static permittivity of 11.2 to 11.9 by axis, from our DFT code's perturbation theory with r²SCAN. That functional gives this crystal a direct gap of only 0.45 eV, so the permittivity is a rough one, from a coarse k-mesh that avoids the points of high symmetry.", "At a charge of 0 or above, the vacancy's holes can bond the anions around it in many ways. So further starting structures brought those anions together, or moved one towards the empty site. The most promising new structures, if any, were also relaxed in r²SCAN+rVV10, and count where it finds them clearly lower. A still lower one isn't ruled out.", "The remaining notes are on the crystal's structure and ground state.", "The ground state's two gaps alone don't show whether spin–orbit coupling has inverted the bands.", "r²SCAN+rVV10 puts Cu's and Ag's filled d levels too high, so such a compound's gap is typically 0.6 to 1.1 eV too narrow, and can close.", "With spin–orbit coupling a gap in r²SCAN+rVV10 is usually too narrow, unless the bands are inverted, so it needn't be nearer the real one than the gap without."], "caution": "Some of these results are doubtful; see the notes after them.", "structure": {"cell": {"a": 6.388, "c": 12.38}, "sites": [["Ag", "2a", 0, 0, 0], ["Ag", "2c", 0, 0.5, 0.25], ["Zn", "2b", 0, 0, 0.5], ["Sn", "2d", 0, 0.5, 0.75], ["Te", "8g", 0.241, 0.2419, 0.3806]], "relaxed_in": "r²SCAN+rVV10", "starting_structure": "a calculated one, made by putting other elements into a structure from the Materials Project or the Crystallography Open Database and relaxing it with the learned potential PET-OMat"}, "values": {"host_band_gap_eV": 0.88, "stable_charges": [0, -1, -2], "transition_levels": [{"charges": "0/-1", "above_valence_band_eV": 0.04, "below_conduction_band_eV": 0.84, "kind": "shallow acceptor"}, {"charges": "-1/-2", "above_valence_band_eV": 0.17, "below_conduction_band_eV": 0.71, "kind": "shallow acceptor"}], "formation_energy_with_fermi_level_at_valence_band_top_eV": {"0": 1.24, "-1": 1.28, "-2": 1.45}, "formation_energy_with_fermi_level_in_mid_gap_eV": 0.57, "growth_for_these_energies": {"favours_the_defect": "most", "chemical_potentials_from_elements_at_0_K_eV": {"Zn": -1.07}, "in_equilibrium_with": ["the phases into which the crystal would decompose, in its place", "elemental Te", "solid ZnTe from the Materials Project"]}}, "ground_state": {"method": "r²SCAN+rVV10", "program": "our DFT code", "energy_above_hull_meV_per_atom": 18, "magnetic_order": "none"}, "notes_on_the_results": {"notes": ["Aligned by the mean electrostatic potential, HSE06's valence-band top lies 0.27 eV below r²SCAN+rVV10's, and its conduction-band bottom 0.19 eV above r²SCAN+rVV10's, whose gap is 0.42 eV with the supercell's settings. These values leave out spin–orbit coupling, which narrows the ground state's gap by 0.18 eV. Unless it is said below, a deep level stays put while those edges move, so its depth changes by that edge's shift.", "The level (0/−1) is shallow: no deeper state of its hole was found by a search that began in PBEsol, and a hydrogen-like model with a calculated band mass of 0.41 free-electron masses binds it by roughly 0.043 eV. The level (−1/−2) is shallow: no deeper state of its hole was found by a search that began in PBEsol, and a hydrogen-like model with a calculated band mass of 0.41 free-electron masses binds it by roughly 0.17 eV.", "At a charge of −2, its 4 nearest Te (at first 2.63 Å away) move about 0.3 Å inwards.", "These energies put the crystal 18 meV per atom above its competing phases of other formulas, which is within the functional's error, so it is taken as level with them, which narrows the chemical potentials' range or fixes them.", "These numbers aren't settled, and are only for information. With the Fermi level at the valence-band top, the formation energy came out at 2.63 eV at a charge of +2.", "With the Fermi level less than 0.15 eV below the conduction-band bottom its energy is below zero, so it would form until it had pushed the Fermi level back."], "on_the_method": {"known_error": "This sort of defect wasn't checked systematically, but donors' levels deeper than 0.1 eV were 0.4 eV from measured ones on average, and anion vacancies' 0.6 eV; formation energies were 0.5 eV off for Schottky and Frenkel pairs, nearly all in halides, and a like calculation of neutral oxygen vacancies was 0.8 eV off."}}, "run_times": {"this_property": ["Our DFT code, r²SCAN single point, 2 runs (8 atoms): 10 s (36 k-points) and 22 s (144 k-points) on 4 vCPUs.", "Our DFT code, r²SCAN single point with band energies, 2 runs (8 atoms, 5×5×5 k-mesh): 15 s (bands at 3 k-points) and 41 s (bands at 80 k-points) on 4 vCPUs.", "Our DFT code, HSE06 single point with band energies (8 atoms, 75 k-points, bands at 1 k-point): 80 s on 16 vCPUs (AMD EPYC).", "Our DFT code, HSE06 single point (8 atoms, 75 k-points): 65 s on 16 vCPUs (AMD EPYC).", "Our DFT code, r²SCAN single point with band energies (8 atoms, 75 k-points, bands at 4 k-points): 7 s on 4 vCPUs (Intel Xeon 6975P-C).", "Our DFT code, r²SCAN DFPT permittivity and Born charges with their ground state (8 atoms, 32 k-points): 1.8 min on 16 vCPUs (AMD EPYC).", "Our DFT code, r²SCAN DFPT Γ-point phonons with their ground state (8 atoms, 32 k-points): 62 min on 4 vCPUs (Intel Xeon Platinum 8488C).", "pydefect, finite-size charge corrections, 7 runs: 2 to 3 s each on 4 vCPUs (AMD EPYC), summing to 19 s.", "Its runs, timed or not, include those on the perfect crystal, and any on an element, but not those behind its hull of competing phases."]}}